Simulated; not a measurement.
{"fragment": "cyclo[C(CH3)CH2CH2CHCH]", "formula": "C6H9", "face": "Al₃Sc(111)", "about": "Part of a network of reactions for the thermal atomic layer deposition of Al3Sc on itself. The slab was cut from the crystal at rev-vdW-DF2's lattice (a = 4.094 Å), and is 7.3 Å thick, with its lowest 50% of atoms held and Al and Sc outermost. In rev-vdW-DF2 it had the lowest surface energy of 9 endings of 5 low-index faces that aren't polar, each in its smallest cell, at chemical potentials midway between those of the film's equilibria with its two neighbouring solids. In rev-vdW-DF2's tests of this slab with Cl, CO and an adatom, a finer k-mesh than the energies' moved an energy of adsorption by up to 0.03 eV (2.3%), a wider cell (where the site was the same) by 0.04 eV (2.8%), and more held layers by 0.11 eV (7.6%), where the percentages are of those energies' mean size.", "method": "Plane-wave PAW DFT. rev-vdW-DF2 made the structures and vibrations, from starts that learned potentials proposed, and r²SCAN+rVV10, optB88-vdW and RPBE are single points on those structures. optB88-vdW is close kin to rev-vdW-DF2, so their agreement shows little, and RPBE has no dispersion, so it binds large fragments too weakly. A star marks what is adsorbed. Each fragment is alone in its cell on a clean face, where a film that grows is crowded and rough. Energies are electronic, with no zero-point energy unless they say so. The slab is Al48Sc16, with its lowest 32 atoms held, in a cell of 1.16 nm² by 25 Å, with a dipole correction. Its k-mesh is 2×2 shifted for structures and 3×3 shifted for energies, which are extrapolated from a Gaussian smearing of 0.2 eV. Each energy had a search for lower electronic states. rev-vdW-DF2's also tested for a magnet, and the other methods have spin only where it found one. Free molecules and solids were relaxed in rev-vdW-DF2 too, in cells and meshes of their own, and each method has one cutoff for them and the slab. Atoms count as bonded within 1.22 times the sum of their covalent radii plus 0.1 Å, and hollows of different stacking aren't told apart. Wavenumbers are with the slab held still, so by the reduced mass the stretch of a bond to one of its atoms is too low, by up to about half where that atom is much the lighter.", "search": "The learned potential PET-MAD relaxed 112 starts, which were made by docking it at random sites. It then tried 96 changes to the lowest. Another learned potential relaxed 144 more starts. DFT relaxed 5 of the proposed structures.", "known_errors": ["Against 9 binding energies of H, O and small molecules on Ru, Rh and Ir, derived from measurements, the mean absolute error was 0.33 eV (29% of the mean size) in rev-vdW-DF2, 0.49 (43%) in r²SCAN+rVV10, 0.33 (29%) in optB88-vdW and 0.29 (25%) in RPBE. In rev-vdW-DF2, all of them were too strong. RPBE's error is mostly that of NH₃ and two alkanes, which it binds too weakly or not at all. In rev-vdW-DF2, 7 differences between them of over 0.2 eV (0.61 on average) were 25% off, and 100% had the right sign. So rev-vdW-DF2 missed our pass mark (0.2 eV and 25%, with differences under 50% off and 85% right in sign). Trends between faces are barely tested. No measured case had a halogen, a precursor or a large ligand, or was on Mo or a compound.", "A random 75 early fragments were searched again, about three times as hard and from another seed. In rev-vdW-DF2 that found a state over 0.1 eV lower (3% of a mean formation energy) in 6 of them, by at most 0.8 eV. The larger ones among them had had about 50 to 65 starts on PET-MAD, where later ones have 112."], "formation_energy_eV": {"reaction": "6 CH4(g) → cyclo[C(CH3)CH2CH2CHCH]* + 7.5 H2(g)", "rev-vdW-DF2": 4.91, "r²SCAN+rVV10": 5.61, "optB88-vdW": 4.87, "RPBE": 6.69, "range": "1.82 eV, 33% of their mean size (0.74 eV without RPBE)", "signs": "agree"}, "in_rev-vdW-DF2": {"bonded": "C to 1 Sc; C to 1 Al and 1 Sc", "bonds_to_the_slab_Å": {"C6–Sc(s)": [2.44], "C8–Al(s)": [2.23], "C8–Sc(s)": [2.72]}, "own_bonds_Å": {"C1–C5": 1.49, "C5–C6": 1.36, "C6–C8": 1.48, "C8–C10": 1.56, "C5–C13": 1.51, "C10–C13": 1.55}, "bader_charge_e": -0.68, "bader_charges_e": {"C1": 0.03, "C5": -0.05, "C6": -0.19, "C8": -0.56, "C10": 0.03, "C13": 0.02}, "work_function_eV": {"clean": 4.43, "with_it": 3.79}, "d_band_centre_of_the_bonded_atoms_when_clean_eV": 1.95, "largest_move_of_a_slab_atom_Å": 0.22, "wavenumbers_cm-1": "35 62 93 116 151 195 206 246 330 336 464 576 676 783 798 848 874 907 941 969 1010 1018 1030 1118 1142 1202 1208 1231 1267 1308 1359 1406 1412 1425 1430 1569 2880 2905 2916 2922 2937 2959 2960 3008 3012", "poses_and_their_eV_above_it_on_the_structures_mesh": [["C to 1 Sc; C to 1 Al and 1 Sc", 0.0], ["C to 1 Al and 1 Sc; C to 1 Sc; H to 1 Sc", 0.28], ["C to 1 Al; C to 1 Sc", 0.29]], "structure_Å": "C1 0.00 0.00 3.52; H2 0.57 0.88 3.16; H3 0.06 0.01 4.63; H4 -1.05 0.13 3.23; C5 0.58 -1.27 3.00; C6 -0.09 -2.30 2.41; H7 -1.17 -2.30 2.24; C8 0.79 -3.45 2.06; H9 0.30 -4.41 2.29; C10 2.05 -3.17 2.92; H11 3.00 -3.47 2.44; H12 1.97 -3.77 3.84; C13 2.01 -1.67 3.26; H14 2.71 -1.07 2.64; H15 2.29 -1.47 4.31; Sc(s) 0.02 -1.82 0.01; Al(s) 1.47 -4.26 0.10"}, "run_times": ["a search for a fragment's poses with the learned potential PET-MAD (79 atoms): 674 s on 16 vCPUs (AMD EPYC).", "relaxations with a learned potential, and not DFT (79 atoms): 24 s on one shared H100.", "rev-vdW-DF2 relaxation of a slab, 6 runs (64 to 79 atoms): 17 to 313 s each on 16 vCPUs (AMD EPYC).", "rev-vdW-DF2 single point on a slab, with a search for lower electronic states, 3 runs (64 to 79 atoms): 14 to 184 s each on 16 vCPUs (AMD EPYC).", "r²SCAN+rVV10 single point on a slab, with a search for lower electronic states, 2 runs (64 to 79 atoms): 59 to 104 s each on 16 vCPUs (AMD EPYC).", "optB88-vdW single point on a slab, with a search for lower electronic states, 2 runs (64 to 79 atoms): 23 to 42 s each on 16 vCPUs (AMD EPYC).", "RPBE single point on a slab, with a search for lower electronic states, 2 runs (64 to 79 atoms): 12 to 30 s each on 16 vCPUs (AMD EPYC).", "rev-vdW-DF2 force constants of an adsorbate by finite differences in the DFT code, 3 runs (79 atoms): 327 to 468 s each on 16 vCPUs (AMD EPYC)."]}